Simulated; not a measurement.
{"material": "amorphous Ho₀.₆Ge₀.₄O₁.₇ on 4H-SiC", "family": "amorphous insulators on GaN and silicon carbide", "design": {"channel": "4H-SiC", "host": "Ho", "guest": "Ge", "share": 0.4, "nitrogen": 0}, "what": "one cell of amorphous Ho₀.₆Ge₀.₄O₁.₇", "formula": "Ho24Ge16O68", "method": "Quenched from the melt with the learned potential PET-MAD, which also gave the vibrations, and relaxed with its cell in r²SCAN (our DFT code). The gap with vibrations is from one snapshot, so its difference from the gap at rest is noisy. A gap is at Γ. It passes over one filled level for every 20 anions, and up to as many empty ones that are spread over fewer than ten atoms. The optical permittivity is from r²SCAN in VASP.", "check_against_measurements": {"summary": "Barriers for holes were compared with 18 photoemission values from three groups, mostly of simple oxides on GaN. A change of insulator within one group's values was 0.63 eV off, against 1.03 eV for predicting no change, but among the metal oxides alone it was hardly better than predicting no change. Barriers for electrons failed the same check (1.6 eV off, no better than no change), and oxynitrides, the interface's own dipole and the other properties are unchecked.", "properties": {"barrier for holes": {"bar": "missed, with an error in a change of 0.63 eV, where 0.5 was allowed and predicting no change gives 1.03", "least_change_taken_as_resolved": "0.65 eV"}}, "failed": {"barrier for electrons": "an error in a change of 1.63 eV, against a bar of 0.50 and 1.60 for predicting no change"}}, "known_limit": "Against 12 measured cases on GaN and SiC, ten of this method's conduction edges were within about 0.8 eV, as often high as low. MgO's was about 3 eV too low, and that of an oxide of Al and Ti 1.5 eV too high. So a change in the barrier for electrons between insulators was no better than predicting none. Where our DFT code holds a lanthanide's 4f shell in the core, it uses pslibrary's PAW files with an added f projector. That projector was set by agreement with VASP, so a repeat in VASP isn't wholly independent.", "caveats": ["The learned potential treated Ho as Y. DFT has Ho with its 4f shell in the core, so the edges leave out any 4f levels.", "By our own rule, a cell is partly crystallised if its cations' strongest Bragg peak is over half a perfect crystal's. Glassy ones have 0.15 to 0.4 of it, and some lie between.", "The hybrid's gaps of these glasses can miss those of real films by about 2 eV either way. Silica's is 9.9 eV against a measured 8.9 (Afanas'ev and Stesmans, 2000), and MgO's barriers on GaN are 2.3 eV for holes and 0.1 for electrons, against a measured 1.2 and 2.8 (Supardan and colleagues, 2019)."], "quench_ps": 14.4, "partly_crystallised": false, "density_g_cm3": 6.725, "optical_permittivity_zz": 3.357, "gap_ev": {"r2scan": 3.722, "hse06": 4.827, "dielectric_dependent_pbe0": 6.043, "dielectric_dependent_pbe0_with_vibrations": 5.739}, "cations": {"Ge": {"anions_around": 4.0, "median_bond_angstrom": 1.76}, "Ho": {"anions_around": 6.708, "median_bond_angstrom": 2.303}}, "largest_force_left_ev_angstrom": 0.049, "structure_from_learned_potential": {"lattice_angstrom": [[11.601, 0.0, 0.0], [0.0, 11.601, 0.0], [0.0, 0.0, 11.601]], "sites_fractional": [["Ge", 0.0688, 0.0834, 0.9645], ["O", 0.8692, 0.7301, 0.1447], ["O", 0.0734, 0.656, 0.4292], ["Ge", 0.7563, 0.3101, 0.8598], ["Ho", 0.366, 0.5529, 0.4986], ["O", 0.848, 0.2208, 0.9341], ["O", 0.1292, 0.2205, 0.9558], ["Ho", 0.8165, 0.9442, 0.449], ["O", 0.7475, 0.5467, 0.5802], ["O", 0.6697, 0.0079, 0.8033], ["O", 0.8604, 0.7665, 0.3925], ["O", 0.0154, 0.4949, 0.197], ["O", 0.3075, 0.3697, 0.6188], ["O", 0.339, 0.0932, 0.8441], ["Ho", 0.1423, 0.3478, 0.5296], ["Ge", 0.5803, 0.8388, 0.5449], ["Ho", 0.3405, 0.486, 0.0519], ["O", 0.7233, 0.8368, 0.5946], ["Ge", 0.8126, 0.5716, 0.8206], ["Ho", 0.4627, 0.2807, 0.5437], ["O", 0.9192, 0.2862, 0.2046], ["Ge", 0.2889, 0.9625, 0.8964], ["Ho", 0.5273, 0.9152, 0.0826], ["Ho", 0.173, 0.9824, 0.2259], ["O", 0.3433, 0.8951, 0.1896], ["O", 0.2554, 0.2226, 0.4321], ["O", 0.1852, 0.9839, 0.0088], ["Ho", 0.3422, 0.2644, 0.2656], ["O", 0.8861, 0.0462, 0.6032], ["O", 0.229, 0.8692, 0.792], ["O", 0.3216, 0.6358, 0.8964], ["O", 0.2957, 0.6459, 0.1492], ["Ho", 0.0295, 0.8419, 0.7857], ["Ge", 0.1741, 0.6107, 0.8932], ["O", 0.8043, 0.4897, 0.1222], ["Ho", 0.6995, 0.8208, 0.7997], ["O", 0.8552, 0.6837, 0.7326], ["O", 0.2384, 0.4066, 0.19], ["O", 0.9701, 0.473, 0.6084], ["Ho", 0.8416, 0.0824, 0.7846], ["Ge", 0.0355, 0.4562, 0.7434], ["O", 0.0273, 0.8035, 0.607], ["Ge", 0.9966, 0.1092, 0.5196], ["Ho", 0.666, 0.632, 0.1156], ["Ho", 0.8122, 0.3601, 0.541], ["Ho", 0.8089, 0.1287, 0.1959], ["O", 0.1313, 0.1107, 0.5921], ["Ge", 0.2564, 0.0888, 0.5038], ["O", 0.5953, 0.1224, 0.5675], ["O", 0.861, 0.8937, 0.8637], ["Ho", 0.5087, 0.4286, 0.8099], ["Ho", 0.5088, 0.0733, 0.7338], ["Ge", 0.5907, 0.0847, 0.423], ["O", 0.4483, 0.4015, 0.3713], ["Ho", 0.8162, 0.8992, 0.0476], ["O", 0.0668, 0.7136, 0.9278], ["O", 0.4854, 0.2634, 0.7356], ["O", 0.1913, 0.1654, 0.1996], ["O", 0.3035, 0.6956, 0.6068], ["O", 0.5491, 0.4987, 0.0286], ["O", 0.9675, 0.2545, 0.4961], ["O", 0.6506, 0.3152, 0.2053], ["O", 0.5191, 0.7499, 0.1836], ["O", 0.4222, 0.8928, 0.9224], ["O", 0.1395, 0.5029, 0.9948], ["O", 0.0312, 0.037, 0.8268], ["O", 0.2386, 0.9667, 0.4184], ["O", 0.1347, 0.5701, 0.7514], ["O", 0.8551, 0.4576, 0.3818], ["O", 0.7305, 0.1001, 0.3668], ["Ho", 0.9205, 0.6547, 0.5377], ["O", 0.3667, 0.1069, 0.6009], ["O", 0.5455, 0.6919, 0.5123], ["Ho", 0.0963, 0.3092, 0.1198], ["Ho", 0.3845, 0.7545, 0.76], ["O", 0.9668, 0.0501, 0.0729], ["O", 0.7893, 0.6397, 0.9503], ["O", 0.621, 0.2956, 0.9392], ["O", 0.6549, 0.8098, 0.999], ["O", 0.4369, 0.3129, 0.1055], ["O", 0.6211, 0.5432, 0.2789], ["O", 0.0788, 0.8123, 0.2478], ["O", 0.9914, 0.0231, 0.3972], ["O", 0.5822, 0.6578, 0.752], ["O", 0.6832, 0.0262, 0.1011], ["O", 0.476, 0.1514, 0.3577], ["Ge", 0.3731, 0.7496, 0.2278], ["Ho", 0.1797, 0.7895, 0.4958], ["O", 0.2191, 0.4739, 0.4235], ["O", 0.5119, 0.4816, 0.6164], ["O", 0.4988, 0.8823, 0.6644], ["O", 0.7738, 0.2601, 0.7178], ["Ge", 0.9303, 0.8043, 0.2645], ["O", 0.3201, 0.7032, 0.3647], ["Ge", 0.6127, 0.5957, 0.6139], ["Ge", 0.5769, 0.3531, 0.0753], ["Ho", 0.1654, 0.5779, 0.284], ["Ge", 0.8799, 0.4299, 0.2395], ["O", 0.5884, 0.9258, 0.4199], ["O", 0.9339, 0.4793, 0.8575], ["O", 0.647, 0.3342, 0.452], ["O", 0.8526, 0.9355, 0.2417], ["Ge", 0.5977, 0.4074, 0.33], ["O", 0.7128, 0.456, 0.8153], ["O", 0.098, 0.3236, 0.7291], ["Ho", 0.9571, 0.5904, 0.0397], ["Ho", 0.2721, 0.2637, 0.787], ["O", 0.3477, 0.3958, 0.8872]]}, "structure_after_r2scan": {"lattice_angstrom": [[11.557, -0.059, 0.259], [-0.059, 11.482, 0.119], [0.259, 0.119, 11.559]], "sites_fractional": [["Ge", 0.068, 0.0852, 0.9632], ["O", 0.8661, 0.7318, 0.1433], ["O", 0.0785, 0.6592, 0.4338], ["Ge", 0.7529, 0.3061, 0.8601], ["Ho", 0.3621, 0.5456, 0.5042], ["O", 0.8406, 0.2157, 0.9359], ["O", 0.132, 0.2232, 0.9567], ["Ho", 0.8142, 0.9481, 0.4428], ["O", 0.7491, 0.5475, 0.5769], ["O", 0.6695, 0.0053, 0.7995], ["O", 0.8654, 0.7696, 0.3955], ["O", 0.0168, 0.5012, 0.1988], ["O", 0.3074, 0.3712, 0.6156], ["O", 0.3394, 0.0952, 0.8461], ["Ho", 0.1415, 0.343, 0.5334], ["Ge", 0.5818, 0.841, 0.5435], ["Ho", 0.3406, 0.49, 0.0505], ["O", 0.723, 0.8373, 0.5926], ["Ge", 0.815, 0.57, 0.8255], ["Ho", 0.4649, 0.2802, 0.5445], ["O", 0.9221, 0.2867, 0.2009], ["Ge", 0.2884, 0.9611, 0.8984], ["Ho", 0.5266, 0.917, 0.0751], ["Ho", 0.1742, 0.984, 0.2367], ["O", 0.3433, 0.8987, 0.1902], ["O", 0.2476, 0.2175, 0.4353], ["O", 0.1798, 0.9829, 0.0107], ["Ho", 0.3371, 0.2702, 0.2715], ["O", 0.8813, 0.0411, 0.5987], ["O", 0.2318, 0.8698, 0.7928], ["O", 0.3202, 0.6357, 0.897], ["O", 0.2997, 0.6481, 0.1506], ["Ho", 0.035, 0.8471, 0.7864], ["Ge", 0.1739, 0.6045, 0.8895], ["O", 0.8058, 0.4893, 0.1247], ["Ho", 0.7023, 0.8186, 0.7994], ["O", 0.8515, 0.6837, 0.7323], ["O", 0.2378, 0.4109, 0.1937], ["O", 0.9689, 0.4716, 0.6121], ["Ho", 0.8428, 0.0801, 0.7824], ["Ge", 0.0345, 0.4501, 0.7444], ["O", 0.0323, 0.8016, 0.6124], ["Ge", 0.9977, 0.1042, 0.5149], ["Ho", 0.6655, 0.6327, 0.1164], ["Ho", 0.8121, 0.3604, 0.541], ["Ho", 0.8079, 0.1317, 0.1814], ["O", 0.1243, 0.0948, 0.5951], ["Ge", 0.2565, 0.0836, 0.5105], ["O", 0.5947, 0.1231, 0.5653], ["O", 0.8614, 0.8939, 0.8607], ["Ho", 0.5117, 0.4275, 0.8075], ["Ho", 0.5093, 0.0719, 0.7338], ["Ge", 0.5935, 0.0909, 0.4191], ["O", 0.4475, 0.4023, 0.3748], ["Ho", 0.8136, 0.8984, 0.0454], ["O", 0.0662, 0.7096, 0.9202], ["O", 0.4842, 0.2638, 0.7349], ["O", 0.1919, 0.1682, 0.2012], ["O", 0.3057, 0.6916, 0.6117], ["O", 0.5489, 0.5019, 0.0322], ["O", 0.9699, 0.2525, 0.4972], ["O", 0.6452, 0.3152, 0.2038], ["O", 0.5214, 0.7544, 0.1833], ["O", 0.4225, 0.8922, 0.9193], ["O", 0.1386, 0.4984, 0.9977], ["O", 0.033, 0.0407, 0.8262], ["O", 0.2443, 0.9628, 0.4224], ["O", 0.1412, 0.5591, 0.7499], ["O", 0.8565, 0.4559, 0.3828], ["O", 0.7347, 0.1078, 0.359], ["Ho", 0.9226, 0.6593, 0.5415], ["O", 0.3626, 0.1102, 0.6061], ["O", 0.5468, 0.6943, 0.5104], ["Ho", 0.1012, 0.3126, 0.12], ["Ho", 0.3866, 0.7539, 0.7585], ["O", 0.9565, 0.0522, 0.0671], ["O", 0.7907, 0.6389, 0.9543], ["O", 0.614, 0.2937, 0.9396], ["O", 0.6547, 0.8097, 0.9949], ["O", 0.4307, 0.3121, 0.1063], ["O", 0.6247, 0.5468, 0.2825], ["O", 0.0769, 0.8144, 0.2366], ["O", 0.9987, 0.0213, 0.3904], ["O", 0.5787, 0.658, 0.7499], ["O", 0.6815, 0.0249, 0.0957], ["O", 0.4755, 0.1572, 0.3623], ["Ge", 0.3741, 0.7519, 0.229], ["Ho", 0.1878, 0.7854, 0.5031], ["O", 0.2165, 0.4719, 0.4245], ["O", 0.5116, 0.4812, 0.6163], ["O", 0.4938, 0.8877, 0.6593], ["O", 0.7737, 0.2577, 0.7179], ["Ge", 0.9281, 0.8072, 0.2598], ["O", 0.3203, 0.7014, 0.3674], ["Ge", 0.6132, 0.5972, 0.6105], ["Ge", 0.5721, 0.3535, 0.0764], ["Ho", 0.1655, 0.5798, 0.2865], ["Ge", 0.8815, 0.4297, 0.2399], ["O", 0.5962, 0.9304, 0.4177], ["O", 0.9346, 0.4773, 0.8629], ["O", 0.6477, 0.3345, 0.4527], ["O", 0.848, 0.9378, 0.2396], ["Ge", 0.5985, 0.4079, 0.3311], ["O", 0.7141, 0.4549, 0.8164], ["O", 0.0967, 0.3163, 0.7307], ["Ho", 0.9566, 0.5913, 0.0415], ["Ho", 0.2737, 0.266, 0.7895], ["O", 0.348, 0.3983, 0.8869]]}, "run_times": ["r²SCAN and HSE06 on the channel's crystal in our DFT code (8 atoms): 8 s on 16 vCPUs (Intel Xeon).", "melt, quench and vibrations of the glass with PET-MAD, 6 runs (108 atoms): 1,065 to 2,475 s each on 4 vCPUs (AMD EPYC, Intel Xeon).", "r²SCAN relaxation of the glass in our DFT code, 6 runs (108 atoms): 215 to 814 s each on 16 vCPUs (Intel Xeon).", "levels of the glass in our DFT code, once with HSE06 and twice with dielectric-dependent PBE0, 6 runs (108 atoms): 336 to 1,143 s each on 16 vCPUs (AMD EPYC, Intel Xeon).", "melt and quench of the insulator on the channel with PET-MAD, 10 runs (280 atoms): 883 to 1,682 s each on 16 vCPUs (AMD EPYC, Intel Xeon).", "r²SCAN relaxation of the stack in our DFT code, 10 runs (376 atoms): 383 to 910 s each on 16 vCPUs (Intel Xeon)."]}